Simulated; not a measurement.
{"formula": "Ni4PdPt4", "space_group": "I4/mmm", "property": "magnetocrystalline anisotropy and orbital moments", "method": {"name": "r²SCAN with spin–orbit coupling, in the projected form, by second variation, summed by tetrahedra, without the spins' canting", "program": "dft", "known_error": "On 20 ferromagnetic metals in our tests, given their measured structures and orders, it had the measured easy direction for 16 and the anisotropy constant within a factor of two for 10, but another order can reverse its sign. r²SCAN has no unique form for spins that can tilt. On 60 random magnets with small cells, in the DFT code but with smearing, older PAW data and coarser k-meshes, the spin–orbit part in its multicollinear form, which we trust less, differed from the projected form's by a median of 21%, and had the other sign for 6."}, "notes": ["With so heavy an element, second variation can be a third off a self-consistent result.", "The anisotropy is for 0 K, and includes the dipolar energy. We haven't tested the orbital moments against measurements.", "The remaining notes are on the crystal's structure and ground state.", "r²SCAN can give a metal moments that are too large, or that the real one lacks, and can choose the wrong order."], "structure": {"cell": {"a": 8.077, "c": 3.696}, "sites": [["Ni", "8h", 0.3301, 0.3301, 0], ["Pd", "2a", 0, 0, 0], ["Pt", "8i", 0.3247, 0, 0]], "relaxed_in": "r²SCAN", "starting_structure": "a calculated one from the Alexandria database"}, "values": {"anisotropy_constant_MJ_per_m3": -4.03, "anisotropy_energy_meV_per_magnetic_atom": -0.76, "easy_plane_at_right_angles_to": "c", "direction_is_clear_of_the_k_point_error": true, "field_that_turns_it_out_of_the_plane_T": 19, "spin_magnetisation_T": 0.54, "orbital_moments_μB": {"spins along c": {"Ni": 0.031, "Pd": 0.0, "Pt": 0.118}, "spins along a": {"Ni": 0.024, "Pd": 0.026, "Pt": 0.11}}}, "ground_state": {"method": "r²SCAN", "program": "dft", "energy_above_hull_meV_per_atom": 61, "magnetic_order": "ferromagnetic"}, "notes_on_the_results": {"notes": ["Spin–orbit coupling is added to the collinear state by second variation. In r²SCAN the spin moments within atomic spheres are Ni 1.02, Pd 0.35, Pt 0.37 μB. The magnetic atoms are taken to be those of Ni.", "The spins lie in the plane at right angles to c. Along c they cost 0.76 meV per magnetic atom more, so K = −4.03 MJ/m³, to within about 0.19 from the k-points and how they are summed.", "In meV per magnetic atom, the energy along a less that along c is made of −0.72 from spin–orbit coupling in second variation with smearing, −0.03 from removing the smearing and +0.00 from the dipolar fields between the atoms (without a sample's shape). Half the change in each element's spin–orbit energy is Ni +0.28, Pd +0.02, Pt −0.77. That splits what two elements cause together equally between them, and would add up to the first part if second order were exact. Here the shares add up to −0.47, which is far from it, so they are at best a rough guide to which element causes the anisotropy.", "Orbital moments are means over a site's atoms, projected on orthogonalised (Löwdin) atomic orbitals, in second variation, and positive where parallel to the atom's spin.", "As a magnet it has no easy axis, and so no magnetic hardness.", "The dipolar part is summed over the spin density of the run without spin–orbit coupling. It leaves out each atom's field on itself, taking an atom to be all the points that lie nearest to it.", "In its projected form, r²SCAN sees the spin density only along the direction that is being tested, so a tilt of the spins away from that direction has no exchange field. Symmetry lets the spins cant when they lie along some of these directions. The projected form leaves out the energy of that canting, which can exceed the whole anisotropy, and reverse its sign.", "The finest k-mesh has 9,720 points. The directions' energies are summed on it by tetrahedra, which have no smearing but converge more slowly with the k-mesh. The density, the spin and orbital moments and the elements' shares have a Gaussian smearing of 0.1 eV. The PAW data and the cutoff, of 627 eV, are the defaults of the DFT code."]}, "run_times": {"this_property": ["r²SCAN single point (9 atoms, 360 k-points, spin-polarised): 21 s on 4 vCPUs (Intel Xeon).", "NumPy and SciPy, dipolar sum over the spin density: 4 s on 4 vCPUs (Intel Xeon).", "r²SCAN single point with force-theorem magnetic anisotropy, continued from the converged state, 2 runs (9 atoms, 360 k-points, spin-polarised): 3.5 min (2,880-point k-mesh for the non-self-consistent bands) and 8.9 min (9,720-point k-mesh for the non-self-consistent bands) on 4 vCPUs (Intel Xeon).", "Together these used 51 vCPU-minutes."]}}